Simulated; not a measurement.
{"formula": "GaSb", "space_group": "F-43m", "property": "relaxed structure and ground state", "method": {"name": "r²SCAN", "program": "VASP 6.6.1", "in_general": "The crystal is relaxed with density functional theory in VASP, a plane-wave PAW code, using r²SCAN, a meta-GGA functional, with spin. DFT starts from a learned potential's guess (PET-MAD or PET-OMat) where that lies near the starting structure, and from the starting structure too where the guess goes far. A few collinear magnetic orders are tried wherever a moment survives, and the relaxation keeps the starting symmetry unless such an order lowers it. All this is at 0 K, for perfectly ordered crystals, without zero-point energy, spin–orbit coupling, a Hubbard U or long-range dispersion forces. VASP gives the energies, forces and stresses, and our own optimiser moves the atoms and the cell, with the stress corrected for the finite cutoff."}, "structure": {"cell": {"a": 6.133}, "sites": [["Ga", "4a", 0, 0, 0], ["Sb", "4c", 0.25, 0.25, 0.25]], "relaxed_in": "r²SCAN", "starting_structure": "a calculated one from the Materials Project", "before_relaxation": {"space_group": "F-43m", "cell": {"a": 6.137}, "sites": [["Ga", "4a", 0, 0, 0], ["Sb", "4c", 0.25, 0.25, 0.25]]}}, "values": {"volume_Å3_per_atom": 28.83, "density_g_per_cm3": 5.51, "formation_energy_eV_per_atom": -0.228, "cohesive_energy_eV_per_atom": 2.91, "band_gap_eV": 0.39, "least_direct_gap_eV": 0.39, "magnetic_order": "none"}, "notes_on_the_results": {"notes": ["Relaxed GaSb: space group F-43m, 2 atoms in the primitive cell, 28.83 Å³ per atom, 5.51 g/cm³", "Neighbours: Ga has 4 Sb at 2.66 Å [tetrahedron]. Sb has 4 Ga at 2.66 Å [tetrahedron].", "Formation energy: −0.228 eV per atom, from α-Ga (space group Cmce) and rhombohedral Sb (space group R-3m).", "Cohesive energy: 2.91 eV per atom, from free atoms. The elements' own are Ga 2.84, Sb 2.53. These all leave out spin–orbit coupling, which usually lowers a free atom's energy more than a bound one's, and so would probably lower the crystal's cohesive energy by up to about 0.04 eV per atom.", "Magnetism: no moments survive from a start with parallel spins.", "Band gap (r²SCAN): 0.39 eV, direct, at Γ."]}, "run_times": {"this_calculation": ["VASP, r²SCAN single point, 2 runs (2 atoms): 24 s (5×5×5 k-mesh, spin-polarised, light settings) and 32 s (7×7×7 k-mesh) on 4 vCPUs (AMD EPYC).", "The learned potential PET-OMat, finite-difference Hessian to precondition DFT's relaxation (2 atoms): 10 s on 4 vCPUs (AMD EPYC).", "VASP, r²SCAN relaxation (2 atoms, 6×6×6 k-mesh, 3 steps): 66 s on 4 vCPUs (AMD EPYC).", "VASP, r²SCAN single point with band energies (2 atoms, 7×7×7 k-mesh, bands at 76 k-points): 53 s on 4 vCPUs (AMD EPYC).", "Together these used 12 vCPU-minutes."]}}